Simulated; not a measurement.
{"formula": "ErMn2", "space_group": "P6_3/mmc", "property": "surface energy and work function", "of": {"face": "(0 0 0 1)", "termination": "half a plane of Mn, with Er at 0.56 Å beneath it as cut"}, "method": {"name": "r²SCAN on a slab", "program": "our DFT code", "known_error": "In our r²SCAN tests on four faces of Fe and Ni, work functions were 0.25 to 1.0 eV too low, and Fe's mean surface energy matched measurement; other magnets' are untested."}, "notes": ["The slab was started in the crystal's magnetic order, and no other was tried at the face.", "The surface stress is rough: in our test on one face of a metal, it went from 0.8 to 1.9 N/m with the mesh and the thickness.", "The moments are sizes, for each element's outermost atoms, however deep those lie. Each is within a sphere whose radius is about 0.4 of its atom's shortest bond, so a change in that bond at the face changes the value by that alone.", "The cut leaves half of one plane on each side, and a face that ends in a whole plane can have very different values.", "The slab is bare and stoichiometric. A learned potential (PET-OMat) chose its cut and starting positions, from which r²SCAN relaxed it. A reconstruction may have been missed, and no other thickness was tried.", "The remaining notes are on the crystal's structure and ground state.", "A real form can lie above another if it is made at high pressure or temperature. DFT can also misrank two forms, as r²SCAN puts rutile above anatase, and hcp Co above bcc.", "Er is calculated as trivalent, with its 4f electrons held in the core, so their moment and levels are left out. Its PAW file is pslibrary's, regenerated with an added f projector that was set by agreement with VASP.", "r²SCAN can give a metal moments that are too large, or that the real one lacks, and can choose the wrong order.", "r²SCAN's large moments on Mn made several metals' volumes over 5% too large in our tests."], "caution": "The crystal's structure or ground state is in some doubt; see the notes after the results.", "values": {"surface_energy_J_per_m2": 1.58, "work_function_eV": 2.94, "tensile_surface_stress_averaged_over_directions_N_per_m": 1.3, "outer_atoms_move_out_from_slab_middle_A": {"Mn": -0.2}, "moment_within_spheres_of_topmost_atoms_μB": {"Mn": 4.03}, "their_moment_within_spheres_in_the_crystal_μB": {"Mn": 3.8}}, "structure": {"cell": {"a": 5.479, "c": 8.979}, "sites": [["Er", "4f", "1/3", "2/3", 0.0622], ["Mn", "2a", 0, 0, 0], ["Mn", "6h", 0.8322, 0.6644, 0.25]], "relaxed_in": "r²SCAN", "starting_structure": "a measured one from the Crystallography Open Database", "slab": {"atoms": 48, "thickness_A": 18.0, "surface_cell": {"a": 5.51, "b": 9.44, "gamma": 90.0}}}, "ground_state": {"method": "r²SCAN", "program": "our DFT code", "energy_above_hull_meV_per_atom": 11, "magnetic_order_without_4f_moments": "antiferromagnetic"}, "notes_on_the_results": {"notes": ["The cut breaks 34.6 Er–Mn (3.15 to 3.31 Å), 11.5 Er–Er (3.35 to 3.37 Å) and 11.5 Mn–Mn (2.72 to 2.80 Å) bonds per nm², for the two new faces together.", "The remaining notes are on the crystal's structure and ground state.", "Its volume ends 12% larger than in the measured structure from which it began, which is beyond the usual error.", "The crystal lies 11 meV per atom above another structure of this formula, one from the Materials Project in space group Fd-3m.", "A non-collinear magnetic order, of which none was calculated, is likely to be lower.", "In its magnetic order, a distortion strains the crystal by up to 0.5% and shifts atoms by up to 0.10 Å, which is averaged out in the structure that is given."]}, "run_times": {"this_property": ["The learned potential PET-OMat, first guess at the structure, which DFT may not use (24 atoms): 9 s on 4 vCPUs (Intel Xeon).", "The learned potential PET-OMat, screening and relaxations of candidate slabs, 3 runs (at most 96 atoms): from 61 s (1 face) to 2.3 min (8 faces) on 16 vCPUs (Intel Xeon), summing to 5.0 min.", "Our DFT code, r²SCAN relaxation in a fixed cell, 3 runs (spin-polarised, cell with vacuum, 7 steps): from 5.1 min (48 atoms, 35 k-points) to 10 min (48 atoms, 28 k-points) on 16 vCPUs (AMD EPYC), summing to 23 min.", "Our DFT code, r²SCAN relaxation in a fixed cell (72 atoms, 16 k-points, spin-polarised, cell with vacuum, 7 steps): 27 min on 32 vCPUs (Intel Xeon).", "Our DFT code, r²SCAN single point, 7 runs (spin-polarised): from 94 s (24 atoms, 480 k-points) to 30 min (48 atoms, 60 k-points, cell with vacuum) on 16 vCPUs, summing to 93 min.", "Together these used 47 vCPU-hours.", "These runs were for 4 cuts of its faces together."]}}